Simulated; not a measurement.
{"formula": "TaNi2Zn", "space_group": "Fm-3m", "property": "relaxed structure and formation energy", "method": {"name": "r²SCAN", "program": "dft", "known_error": "On alloys and other crystals with few anions or none in our tests, it missed measured formation enthalpies by 0.05 eV per atom and volumes by 1.5% on average. Its competing phases and elements may have used any of our builds. Put on one zero, their energies agreed within 0.13 meV per atom in nine of ten, but about one magnetic run in fifty ended in another state."}, "notes": ["A learned potential took the relaxation's first steps, and DFT finished it. No distortion of lower symmetry was looked for, except any that an order of spins or orbitals brings, so the crystal may be unstable against one.", "The values with spin–orbit coupling rest on a further run, with no atom moved. All the others leave it out.", "The hull is built from a list of measured and predicted phases of these elements, in the same method. Most of those were relaxed by a learned potential and then loosely by DFT, which in a few left the potential's cell as it was.", "In our tests the cohesive energies of 22 transition metals missed by 0.4 eV per atom on average, and a compound carries its elements' errors in proportion.", "The states at the Fermi level are averaged over about 0.1 eV.", "The formation energy is relative to bcc Ta, ferromagnetic fcc Ni and hcp Zn.", "Our list of phases has no other structure of this formula, so none was compared."], "structure": {"cell": {"a": 5.899}, "sites": [["Ta", "4a", 0, 0, 0], ["Ni", "8c", 0.25, 0.25, 0.25], ["Zn", "4b", 0.5, 0.5, 0.5]], "relaxed_in": "r²SCAN", "before_relaxation": {"source": "a calculated one from the Open Quantum Materials Database", "space_group": "Fm-3m", "cell": {"a": 5.95}, "sites": [["Ta", "4a", 0, 0, 0], ["Ni", "8c", 0.25, 0.25, 0.25], ["Zn", "4b", 0.5, 0.5, 0.5]]}}, "values": {"formation_energy_eV_per_atom": -0.255, "energy_above_hull_meV_per_atom": 24, "cohesive_energy_eV_per_atom": 4.94, "band_gap_eV": 0.0, "states_at_fermi_level_per_eV_per_atom": 0.81, "unenhanced_sommerfeld_coefficient_mJ_per_K2_per_mol_of_atoms": 1.92, "density_g_per_cm3": 11.77, "volume_Å3_per_atom": 12.83, "magnetic_order": "none", "formation_energy_with_spin_orbit_eV_per_atom": -0.258, "band_gap_with_spin_orbit_eV": 0.0, "states_at_fermi_level_with_spin_orbit_per_eV_per_atom": 0.77, "dimensions_of_bonding": 3, "is_polar": false, "nearest_neighbours_Å": {"Ni–Zn": 2.55, "Ta–Ni": 2.55}, "neighbours": {"Ta": "8 Ni at 2.55 Å and 6 Zn at 2.95 Å", "Ni": "4 Zn at 2.55 Å, 4 Ta at 2.55 Å and 6 Ni at 2.95 Å", "Zn": "8 Ni at 2.55 Å and 6 Ta at 2.95 Å"}, "lowest_mixture_of_other_formulas": [{"formula": "TaNi3", "space_group": "I4/mmm", "share_of_atoms": 0.5, "formation_energy_eV_per_atom": -0.341, "structure_is_from": "the Materials Project"}, {"formula": "TaZn2", "space_group": "P6_3/mmc", "share_of_atoms": 0.3, "formation_energy_eV_per_atom": -0.16, "structure_is_from": "the Materials Project"}, {"formula": "TaNi5Zn2", "space_group": "I4/mmm", "share_of_atoms": 0.2, "formation_energy_eV_per_atom": -0.304, "structure_is_from": "Alexandria"}], "energy_above_that_mixture_meV_per_atom": 24}, "notes_on_the_results": {"notes": ["The relaxed crystal is itself among the listed phases, one built by analogy with a form of TaCo₂Zn.", "No lower state came from starting with parallel or opposed spins."]}, "run_times": {"relaxation_and_ground_state": ["The learned potential PET-OMat, first guess at the structure, which DFT may not use (4 atoms): 7 s on 4 vCPUs (AMD EPYC).", "r²SCAN single point, 16 runs: from 5 s (4 atoms, 6×6×6 k-mesh, spin-polarised) to 22 s (8 atoms, 432 k-points, spin-polarised, light settings) on 4 vCPUs (AMD EPYC), summing to 2.9 min.", "r²SCAN relaxation, 2 runs (4 atoms): 8 s (9×9×9 k-mesh, 5 steps) and 13 s (16×16×16 k-mesh, 4 steps) on 4 vCPUs (AMD EPYC).", "r²SCAN single point with band energies (4 atoms, 1,024 k-points, bands at 145 k-points): 11 s on 4 vCPUs (AMD EPYC).", "r²SCAN single point with density of states (4 atoms, 14×14×14 k-mesh): 8 s on 4 vCPUs (AMD EPYC).", "r²SCAN+SOC single point with density of states (4 atoms, 14×14×14 k-mesh): 9 s on 16 vCPUs (AMD EPYC).", "Together these used 17 vCPU-minutes."]}}